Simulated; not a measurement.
{"formula": "C12H24B2F8GdNa5O21", "space_group": "R32", "property": "Mössbauer parameters", "of": {"nucleus": "155Gd"}, "method": {"name": "r²SCAN+rVV10", "program": "dft", "known_error": "In our tests its isomer shifts missed 17 measured ones by 0.02 mm/s on average, of a range of 0.7."}, "notes": ["The parameters are for atoms at rest. Velocities are for the γ ray of 86.5 keV. The coupling is eQVzz, for the ground level's tabulated quadrupole moment Q of +1270 mb (Stone, IAEA, INDC(NDS)-0833, 2021).", "The isomer shift is against a source in SmPd₃, from the density at the nucleus by a straight line that is fitted to the measured shifts of 17 sites. Thirteen of those sites are in closely related silicides, and none is in an oxide. In our tests on three metals, Vzz was 0.4 to 1.6 times the measured one.", "Spin–orbit coupling is left out, which can move the gradients at and beside Gd. In our tests it moved some heavy elements' by next to nothing, and Bi's in Bi₂Se₃ by over half.", "The gradients are those of the magnetic state, whose order, uneven filling of the orbitals or slight distortion can give a site a gradient or an asymmetry that the structure's symmetry forbids.", "The remaining notes are on the crystal's structure and ground state.", "The gap in r²SCAN+rVV10 is typically 20 to 30% too narrow, by our tests.", "r²SCAN+rVV10 can choose the wrong magnetic order, or give one to a crystal that really has none."], "caution": "The crystal's structure or ground state is in some doubt; see the notes after the results.", "structure": {"cell": {"a": 9.364, "c": 28.009}, "sites": [["Na", "6c", 0, 0, 0.3078], ["Na", "9d", 0.6936, 0, 0], ["Gd", "3b", 0, 0, 0.5], ["H", "18f", 0.0152, 0.4249, 0.4462], ["H", "18f", 0.0135, 0.1621, 0.1802], ["H", "18f", 0.0235, 0.402, 0.2981], ["H", "18f", 0.1108, 0.206, 0.6065], ["B", "6c", 0, 0, 0.0658], ["C", "18f", -0.0045, 0.5141, 0.1005], ["C", "18f", 0.0342, 0.2728, 0.1994], ["O", "9e", 0.2646, 0, 0.5], ["O", "18f", 0.0263, 0.8282, 0.4426], ["O", "18f", 0.0709, 0.2237, 0.6374], ["O", "18f", 0.0694, 0.8313, 0.2667], ["F", "6c", 0, 0, 0.1153], ["F", "18f", 0.0726, 0.163, 0.9514]], "relaxed_in": "r²SCAN+rVV10", "starting_structure": "a measured one from the Crystallography Open Database"}, "values": {"sites": {"Gd": {"isomer_shift_mm_per_s": 0.57, "quadrupole_coupling_mm_per_s": -0.51, "Vzz_1e21_V_per_m2": -1.15, "asymmetry": 0, "Vzz_axis": "along c"}}}, "ground_state": {"method": "r²SCAN+rVV10", "program": "dft", "energy_above_hull_meV_per_atom": 116, "magnetic_order": "ferromagnetic", "kind_of_order_is_decided_in_this_method": false}, "notes_on_the_results": {"notes": ["No hyperfine field is given, since in our tests at Eu and Gd its contact part was 3 to 8 times the whole measured field.", "The remaining notes are on the crystal's structure and ground state.", "Its volume ends 7% smaller than in the measured structure from which it began.", "The magnetic order is undecided, since the lowest states are too close to rank with confidence. The spins lie 9.4 Å or more apart and hardly couple, so they would be paramagnetic at all but the lowest temperatures."]}, "run_times": {"this_property": ["r²SCAN+rVV10 single point with electric field gradients (73 atoms, 4×4×4 k-mesh, spin-polarised): 3.3 min on 16 vCPUs (AMD EPYC)."]}}